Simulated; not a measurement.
{"formula": "Ag3Au6Ga", "space_group": "P2_1/m", "property": "orbital make-up of the electronic states", "method": {"name": "r²SCAN, with Löwdin's projections of the states", "program": "our DFT code", "known_error": "In our tests on 61 crystals, our DFT code and VASP agreed within 0.05 eV on a centre and 1 point on a share nine times in ten, but another choice of orbitals often changes a share by 10 to 60% of itself, and typically moves a centre by 0.1 eV, or by 0.3 for an early metal's d and 0.7 for a metal's p."}, "notes": ["Our DFT code projects the states on free atoms' orbitals, made orthogonal by Löwdin's method, and our own script averages over energy, so counts and shares are approximate.", "A shell's centre is the mean energy of the middle 80% of its filled states, over all its element's atoms, and its marks are the means around their 10% and 90% points. Its count includes its share of the bonds, so a formally empty shell has one too.", "Energies are from the Fermi level, and states are counted down to −12 eV, or −17 for Ga 4s and Ga 4p. A shell may have gaps between its marks, so its centre is a mean and needn't be a level. Weight in a distant band can pull a mark far out, and the centre too.", "Densities of states are of both spins, and are converged to about 5%, except beside narrow peaks and in dips. Those at the Fermi level are averaged over about 0.1 eV, so beside a steep edge they take in its tail.", "These states are calculated without spin–orbit coupling, which would split Au 5d."], "caution": "Some of these results are doubtful; see the notes after them.", "values": {"filled_shells": {"Ag 4d": {"electrons_per_atom": 9.9, "centre_eV": -4.58, "lower_mark_eV": -6.2, "upper_mark_eV": -3.0}, "Au 5d": {"electrons_per_atom": 9.7, "centre_eV": -4.54, "lower_mark_eV": -6.4, "upper_mark_eV": -2.7}, "Ga 4s": {"electrons_per_atom": 1.4, "centre_eV": -6.73, "lower_mark_eV": -9.9, "upper_mark_eV": -1.0}, "Ga 4p": {"electrons_per_atom": 2.4, "centre_eV": -4.45, "lower_mark_eV": -7.8, "upper_mark_eV": -0.6}}, "states_at_the_fermi_level_per_eV_per_atom": 0.28, "mean_states_per_eV_per_atom_in_ranges_from_the_fermi_level": {"−1.5 to 0 eV": 0.28, "−0.3 to 0 eV": 0.29, "0 to 0.3 eV": 0.27, "0 to 1.5 eV": 0.27}, "shares_at_the_fermi_level_percent": {"Au 5d": 19, "Ga 4p": 14, "Ga 4s": 6, "Ag 4d": 5, "the rest": 56}, "states_at_the_fermi_level_per_eV_per_atom_of_its_element": {"Ag 4d": 0.044, "Au 5d": 0.091, "Ga 4s": 0.16, "Ga 4p": 0.4}}, "structure": {"cell": {"a": 9.178, "b": 4.131, "c": 9.169, "beta": 92.52}, "sites": [["Ag", "2e", 0.0547, 0.25, 0.3997], ["Ag", "2e", 0.2535, 0.25, 0.0186], ["Ag", "2e", 0.841, 0.25, 0.7905], ["Au", "2e", 0.1401, 0.25, 0.7089], ["Au", "2e", 0.3781, 0.25, 0.3371], ["Au", "2e", 0.5492, 0.25, 0.889], ["Au", "2e", 0.6574, 0.25, 0.1843], ["Au", "2e", 0.7498, 0.25, 0.4892], ["Au", "2e", 0.9524, 0.25, 0.0943], ["Ga", "2e", 0.4229, 0.25, 0.6249]], "relaxed_in": "r²SCAN", "starting_structure": "a calculated one from the Alexandria database"}, "ground_state": {"method": "r²SCAN", "program": "our DFT code", "energy_above_hull_meV_per_atom": 29, "magnetic_order": "none"}, "notes_on_the_results": {"notes": ["Within 1.5 eV of the Fermi level the density of states, per eV and atom and averaged over about 0.1 eV, is highest (0.30) at −0.30 eV. Within 1.5 eV of the Fermi level it is lowest (0.24) at +0.90 eV.", "The rest of the states lies in shells that aren't named, such as most elements' outer s, or in no orbital, as between the atoms. At the Fermi level it is so large that the named shells are a poor description. Most metals' empty p shells aren't projected on, so their neighbours' counts and shares take in part of that weight."]}, "run_times": {"this_property": ["Our DFT code, r²SCAN single point with density of states (20 atoms, 144 k-points, 784-point k-mesh for the density of states): 2.4 min on 16 vCPUs (Intel Xeon)."]}}